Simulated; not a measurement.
{"property": "core-level binding energies and their shifts (XPS)", "surface": "bare CoSi₂(111), ending in a Si–Co–Si trilayer", "species": "CoCp(CO)2 (dicarbonyl(cyclopentadienyl)cobalt), adsorbed whole. 1 of its C is bonded to 1 Co of the surface; its Co is bonded to 1 Si of the surface.", "structure_from": "r²SCAN+rVV10 in our DFT code relaxed it, after a search with a learned potential. It's the lowest structure found in which the adsorbate stays whole, and its reactions, which may lead lower, weren't searched for. In that functional it lies at -1.85 eV from the clean slab and the free adsorbate.", "series": ["Core levels after adsorption of CoCp(CO)2 on bare silicides and aluminides, changing the compound"], "slab": "The slab was cut from the bulk crystal, with 3 Si–Co–Si trilayers. The lowest is held at the bulk's places. Here its cell has 54 Si, 28 Co, 7 C, 5 H and 2 O in all, on 1.10 nm², which makes 0.91 of the added species per nm².", "definition": "A binding energy is the energy that takes one electron out of that atom's core shell, with the other electrons relaxed and the nuclei held, as in the main line of an X-ray photoelectron spectrum (XPS). It counts from the Fermi level. For a shift from a gas, the clean face's work function is added. A shift is this line less the other, so that a positive one is a higher binding energy. Its initial-state part is the change in the depth of the shell's Kohn–Sham level without a hole, and its final-state part is the rest, which is negative where the hole is better screened. Satellites, multiplets and vibrations are left out.", "method": "Plane-wave PAW DFT in VASP 6.6.1, in r²SCAN, RPBE and PBEsol, all on that one structure, with a cutoff of 450 eV, real-space projectors, Gaussian smearing of 0.15 eV, a shifted 3×3 mesh, and the Coulomb kernel cut off across the vacuum. The PAW files are Si_GW, Co, C, H and O. Each energy is the difference of two self-consistent total energies, with and without the hole (ΔSCF). The hole is spherical and has no spin, and the rest of the core is frozen. The runs have no spin. The electron goes to the Fermi level. Our own classical correction, for a charge and its mirror image with the calculated dipole, takes out the repulsion of the hole's periodic images. Charges are Bader's, from critic2, and count the hole's own. They're only a rough guide to a shift, since a hole makes its atom's basin swell, and the border between two atoms of one element moves easily. So a species' gain of Bader electrons overstates what the hole draws from the slab, most of all where its atom is bonded to the surface. A bond here is a distance within about 0.4 Å of the sum of two covalent radii.", "scale": "The calculation gives only differences, so each functional is made to match one measured line of each element, which no shift depends on: Co 2p3/2 at 778.06 eV from the Fermi level in CoTe₂ (as given by Shelke et al., 2025); C 1s at 290.84 eV in CH4 gas (as given by Wang and Chong, 2025); O 1s at 539.9 eV in H2O gas (as given by Ozaki et al., 2016); Si 2p3/2 at 107.1 eV in SiH4 gas (our estimate from the 107.3 eV that Ozaki et al., 2016 give for Si 2p, which we take for the doublet's centre).", "known_errors": "Our lab check was on faces of metals, clean and with atoms or small molecules. r²SCAN missed 19 measured shifts of the substrate's own top atoms by 0.07 eV on average, or 20% of their mean size (RPBE by 0.06 eV and PBEsol by 0.06 eV), and by 0.1 at most, and had the right sign in 15 of the 15 of 0.2 eV or more. It missed 34 binding energies by 0.20 eV on average, or 0.05% (RPBE by 0.26 eV and PBEsol by 0.27 eV), and by 0.7 at most. In a change of those from one species or surface to another it missed by 0.29 eV, or 23% of the changes' mean size. That met our own marks. It had no case like this one, with such a species on this sort of substrate, so these values' errors may be larger. A transition metal's own line in a compound is less sure: r²SCAN missed 6 measured shifts of Ti, Cr, Fe and Co between gases by 0.45 eV on average, or 18% (HSE06 by 0.30 eV). The scale of Co is set in a metallic crystal, and carries over to other materials less well. On such scales r²SCAN's binding energies of gases were off from measurements by -0.1 to +0.1 eV for Sn, -1.2 to -0.3 eV for Ti, -1.1 to -0.3 eV for Cr, +0.3 to +0.4 eV for Fe and +0.2 to +0.9 eV for Co (at most 0.3%), and no other element was tested. A distance between such a line and another element's has that error too, and shifts between like compounds should be surer. On the molecules by which we chose the PAW files, r²SCAN's shifts differed on average from those of all-electron PySCF, whose whole core relaxes, by 0.04 eV for Co (5%; 2 molecules; 0.17 eV in the final-state part alone), 0.05 eV for C (1%; 10 molecules; 0.03 eV in the final-state part alone), 0.03 eV for O (2%; 8 molecules; 0.05 eV in the final-state part alone) and 0.18 eV for Si (7%; 6 molecules; 0.11 eV in the final-state part alone). In tests on Al, Cu or Ru, a line moved by 0.02 eV on average and 0.07 at most with the holes twice as far apart, at the same coverage (6 holes, in PBEsol); by 0.01 eV on average and 0.02 at most with a finer k-mesh (6 holes, in PBEsol); by 0.04 eV on average and 0.14 at most with a cutoff of 600 eV and exact projectors (6 holes, in r²SCAN). At the top of a tall species the holes' distance moved one by 0.11 eV. No thicker slab of a metal was tested. No shift of a surface species from a free molecule was checked against measurements, and such a one also has the error of the face's vacuum level. The lines are for this coverage, and include the field of the species in the other cells. In three PBEsol tests outside metals, a quarter of the coverage moved a line by 0.14 to 0.37 eV, or 14 to 27% of the species' change to the vacuum level. A line also depends on its structure: bonds 0.02 Å shorter moved one molecule's Hf 4f by 0.22 eV.", "doubts_on_the_structure": ["It counts as whole, but has 1 Co–C bond stretched by over 18%, and so has gone part of the way to a reaction."], "substrate": {"about": "Its own lines are of a hole in a supercell of 81 atoms of the bulk crystal, at the slab's calculated lattice. The scales' crystals have lattices of their own, so even a pure metal's line can differ a little from the one that sets its scale.", "binding_energy_eV": {"Co 2p3/2": {"r²SCAN": 778.54, "RPBE": 778.61, "PBEsol": 778.59}, "Si 2p3/2": {"r²SCAN": 99.39, "RPBE": 99.5, "PBEsol": 99.58}}, "clean_face's_work_function_eV": {"r²SCAN": 5.29, "RPBE": 5.06, "PBEsol": 5.2}, "work_function_with_the_species_in_r²SCAN_eV": 4.17}, "lines": [{"line": "Co 2p3/2", "atom": "Co1", "which_is": "Co in CoCp(CO)2, bonded to 7 C, and to Si of the surface", "atoms_like_it_with_itself": 1, "bond_lengths_ang": {"C": "1.73 to 2.14", "surface Si": [2.34]}, "height_over_the_clean_face's_outermost_heavy_atom_ang": 2.2, "binding_energy_eV": {"r²SCAN": 779.62, "RPBE": 779.58, "PBEsol": 779.59}, "shifts": [{"from": "the substrate's own line", "eV": {"r²SCAN": 1.08, "RPBE": 0.98, "PBEsol": 0.99}, "initial-state_part_in_r²SCAN_eV": 1.26, "final-state_part_in_r²SCAN_eV": -0.18}, {"from": "free CoCp(CO)2's Co bonded to 7 C", "eV": {"r²SCAN": -1.56, "RPBE": -1.69, "PBEsol": -1.64}, "initial-state_part_in_r²SCAN_eV": 1.55, "final-state_part_in_r²SCAN_eV": -3.11}], "in_r²SCAN": {"bader_charge_without_and_with_the_hole_e": [0.46, 0.35], "species'_gain_of_bader_electrons_with_the_hole": 0.98, "correction_for_the_hole's_images_already_included_eV": 0.0}}, {"line": "C 1s", "atom": "C2", "which_is": "C in CoCp(CO)2, bonded to O and Co, and to Co of the surface", "atoms_like_it_with_itself": 1, "bond_lengths_ang": {"O": [1.18], "Co": [2.07], "surface Co": [1.8]}, "height_over_the_clean_face's_outermost_heavy_atom_ang": 1.6, "binding_energy_eV": {"r²SCAN": 285.75, "RPBE": 285.66, "PBEsol": 285.88}, "shifts": [{"from": "free CoCp(CO)2's C bonded to O and Co", "eV": {"r²SCAN": -1.78, "RPBE": -1.82, "PBEsol": -1.79}, "initial-state_part_in_r²SCAN_eV": 1.18, "final-state_part_in_r²SCAN_eV": -2.96}], "in_r²SCAN": {"bader_charge_without_and_with_the_hole_e": [0.72, 0.03], "species'_gain_of_bader_electrons_with_the_hole": 1.04, "correction_for_the_hole's_images_already_included_eV": 0.0}}, {"line": "O 1s", "atom": "O3", "which_is": "O in CoCp(CO)2, bonded to C", "atoms_like_it_with_itself": 1, "bond_lengths_ang": {"C": [1.18]}, "height_over_the_clean_face's_outermost_heavy_atom_ang": 2.4, "binding_energy_eV": {"r²SCAN": 531.14, "RPBE": 531.14, "PBEsol": 531.26}, "shifts": [{"from": "free CoCp(CO)2's O bonded to C", "eV": {"r²SCAN": -2.59, "RPBE": -2.67, "PBEsol": -2.62}, "initial-state_part_in_r²SCAN_eV": 0.2, "final-state_part_in_r²SCAN_eV": -2.79}], "in_r²SCAN": {"bader_charge_without_and_with_the_hole_e": [-1.17, -0.76], "species'_gain_of_bader_electrons_with_the_hole": 0.88, "correction_for_the_hole's_images_already_included_eV": -0.01}}, {"line": "O 1s", "atom": "O4", "which_is": "O in CoCp(CO)2, bonded to C", "atoms_like_it_with_itself": 1, "bond_lengths_ang": {"C": [1.14]}, "height_over_the_clean_face's_outermost_heavy_atom_ang": 2.8, "binding_energy_eV": {"r²SCAN": 533.01, "RPBE": 532.89, "PBEsol": 532.98}, "shifts": [{"from": "free CoCp(CO)2's O bonded to C", "eV": {"r²SCAN": -0.73, "RPBE": -0.92, "PBEsol": -0.91}, "initial-state_part_in_r²SCAN_eV": 1.53, "final-state_part_in_r²SCAN_eV": -2.26}], "in_r²SCAN": {"bader_charge_without_and_with_the_hole_e": [-1.15, -0.73], "species'_gain_of_bader_electrons_with_the_hole": 0.8, "correction_for_the_hole's_images_already_included_eV": -0.01}}, {"line": "C 1s", "atom": "C5", "which_is": "C in CoCp(CO)2, bonded to O and Co", "atoms_like_it_with_itself": 1, "bond_lengths_ang": {"O": [1.14], "Co": [1.73]}, "height_over_the_clean_face's_outermost_heavy_atom_ang": 2.4, "binding_energy_eV": {"r²SCAN": 286.59, "RPBE": 286.36, "PBEsol": 286.57}, "shifts": [{"from": "free CoCp(CO)2's C bonded to O and Co", "eV": {"r²SCAN": -0.95, "RPBE": -1.13, "PBEsol": -1.1}, "initial-state_part_in_r²SCAN_eV": 1.55, "final-state_part_in_r²SCAN_eV": -2.5}], "in_r²SCAN": {"bader_charge_without_and_with_the_hole_e": [1.0, 0.34], "species'_gain_of_bader_electrons_with_the_hole": 0.91, "correction_for_the_hole's_images_already_included_eV": 0.0}}, {"line": "C 1s", "atom": "C6", "which_is": "C in CoCp(CO)2, bonded to H, 2 C and Co", "atoms_like_it_with_itself": 5, "bond_lengths_ang": {"H": [1.08], "C": [1.41, 1.42], "Co": [2.14]}, "height_over_the_clean_face's_outermost_heavy_atom_ang": 3.7, "binding_energy_eV": {"r²SCAN": 284.64, "RPBE": 284.62, "PBEsol": 284.71}, "shifts": [{"from": "free CoCp(CO)2's C bonded to H, 2 C and Co", "eV": {"r²SCAN": -0.98, "RPBE": -1.12, "PBEsol": -1.1}, "initial-state_part_in_r²SCAN_eV": 1.2, "final-state_part_in_r²SCAN_eV": -2.18}], "in_r²SCAN": {"bader_charge_without_and_with_the_hole_e": [-0.12, -1.25], "species'_gain_of_bader_electrons_with_the_hole": 0.76, "range_of_the_like_atoms'_initial-state_shifts_from_this_one_eV": [-0.07, 0.26], "correction_for_the_hole's_images_already_included_eV": -0.04}}, {"line": "Co 2p3/2", "atom": "Co7", "which_is": "surface Co bonded to 6 Si, and to C of the species", "atoms_like_it_with_itself": 1, "bond_lengths_ang": {"Si": [2.28, 2.28, 2.31, 2.44, 2.48, 2.5], "species C": [1.8]}, "height_over_the_clean_face's_outermost_heavy_atom_ang": -0.1, "binding_energy_eV": {"r²SCAN": 778.85, "RPBE": 778.88, "PBEsol": 778.88}, "shifts": [{"from": "the substrate's own line", "eV": {"r²SCAN": 0.31, "RPBE": 0.27, "PBEsol": 0.28}, "initial-state_part_in_r²SCAN_eV": 0.48, "final-state_part_in_r²SCAN_eV": -0.17}], "in_r²SCAN": {"bader_charge_without_and_with_the_hole_e": [-0.51, -0.35], "correction_for_the_hole's_images_already_included_eV": 0.0}}, {"line": "Si 2p3/2", "atom": "Si8", "which_is": "surface Si bonded to 3 Co and 3 Si, and to Co of the species", "atoms_like_it_with_itself": 1, "bond_lengths_ang": {"Co": [2.26, 2.28, 2.31], "Si": [2.59, 2.61, 2.61], "species Co": [2.34]}, "height_over_the_clean_face's_outermost_heavy_atom_ang": 0.1, "binding_energy_eV": {"r²SCAN": 99.06, "RPBE": 99.18, "PBEsol": 99.3}, "shifts": [{"from": "the substrate's own line", "eV": {"r²SCAN": -0.33, "RPBE": -0.32, "PBEsol": -0.28}, "initial-state_part_in_r²SCAN_eV": -0.21, "final-state_part_in_r²SCAN_eV": -0.12}], "in_r²SCAN": {"bader_charge_without_and_with_the_hole_e": [0.52, -0.4], "correction_for_the_hole's_images_already_included_eV": 0.0}}], "agreement_of_the_functionals": {"shifts_whose_sign_they_agree_on": 9, "shifts_whose_sign_they_disagree_on": 0, "their_mean_span": "0.11 eV, or 9% of the shifts' mean size"}, "clean_face's_top_atoms'_binding_energies_in_r²SCAN_eV": ["Si bonded to 3 Co and 3 Si, 0.0 Å deep: 98.54", "Co bonded to 7 Si, 0.7 Å deep: 778.24", "Si bonded to 4 Co and 3 Si, 1.4 Å deep: 99.23", "Si bonded to 4 Co, 2.9 Å deep: 99.33"], "structure": {"about": "In Å, with z along the outward normal. The atoms with lines are numbered, and the rest of the species and the slab's nearest atoms follow.", "cell_ang": [[11.259, 0.0, 0.0], [-5.629, 9.75, 0.0], [0.0, 0.0, 23.0]], "atoms": ["Co1 0.00 0.00 0.00", "C2 -1.80 0.85 -0.57", "O3 -2.59 1.21 0.22", "O4 -1.25 -2.51 0.58", "C5 -0.77 -1.53 0.23", "C6 0.04 1.48 1.55", "Co7 -1.21 0.64 -2.26", "Si8 0.78 -0.52 -2.14", "C 0.25 0.19 2.07", "C 1.44 -0.35 1.45", "C 1.95 0.62 0.56", "C 1.06 1.74 0.59", "H -0.79 2.12 1.77", "H -0.37 -0.32 2.78", "H 1.86 -1.33 1.63", "H 2.83 0.53 -0.05", "H 1.15 2.64 0.00", "Co 0.72 -2.63 -2.94", "Co 2.58 0.60 -2.97", "Si -1.17 2.92 -2.18", "Si -3.16 -0.53 -2.22", "Si -2.98 1.67 -3.58", "Si 0.65 1.66 -3.56", "Si -1.16 -1.49 -3.57", "Si 2.62 -1.58 -3.65", "Si 2.62 2.79 -2.33", "Si -1.15 0.61 -5.12", "Si 4.48 -0.47 -2.26", "Si -1.16 -3.75 -2.31", "Co 0.71 3.86 -2.87"]}, "run_times": ["the ground state of a slab in VASP, in PBEsol and then RPBE and then r²SCAN (96 atoms): 1,727 s on 16 vCPUs (AMD EPYC).", "a core hole of a slab in VASP, in PBEsol and then RPBE and then r²SCAN, 8 runs (96 atoms): 1,321 to 2,398 s each on 16 vCPUs (AMD EPYC, Intel Xeon)."]}